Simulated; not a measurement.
{"formula": "As3P", "space_group": "Cmcm", "property": "plasma frequency and Fermi velocity", "method": {"name": "r²SCAN", "program": "The DFT code and BoltzTraP2 26.3.1", "known_error": "In our tests on 28 metals, its plasma frequencies missed the measured ones by 13% in the median and were mostly too high, most of all in the magnets Fe and FeSn, at 1.7 and 2.6 times the measured."}, "notes": ["The sums over the Fermi surface are at 300 K, without spin–orbit coupling. The plasma frequency is Drude's, unscreened. All electrons are taken to have one mean free path λ, which isn't calculated. Correlations that make electrons heavier are left out."], "caution": "Some of these results are doubtful; see the notes after them.", "structure": {"cell": {"a": 7.184, "b": 8.588, "c": 5.42}, "sites": [["As", "4c", 0, 0.2275, 0.25], ["As", "8g", 0.2455, 0.5334, 0.25], ["P", "4c", 0, 0.7144, 0.25]], "relaxed_in": "r²SCAN", "starting_structure": "a calculated one from the Alexandria database"}, "values": {"plasma_frequency_eV": 2.67, "rms_fermi_velocity_1e5_m_per_s": 8.87, "resistivity_times_mean_free_path_1e-16_ohm_m2": 67.2, "lowest_plasma_frequency_eV": 1.67, "highest_plasma_frequency_eV": 3.92, "resistivity_times_mean_free_path_along_best_axis_1e-16_ohm_m2": 35.3, "resistivity_times_mean_free_path_along_worst_axis_1e-16_ohm_m2": 124}, "ground_state": {"method": "r²SCAN", "program": "dft", "energy_above_hull_meV_per_atom": 77, "magnetic_order": "none"}, "notes_on_the_results": {"notes": ["The plasma frequency is 3.92 eV along c, 1.81 along a and 1.67 along b, with a root mean square of 2.67. On their own k-mesh, these sums have 0.073 states per eV and atom at the Fermi level.", "The resistivity times λ is 35.3 × 10⁻¹⁶ Ω m² along c, 121 along a and 124 along b, with a harmonic mean of 67.2.", "These figures aren't quite converged: between the two densest k-meshes that were used, the lowest, the middle and the highest plasma frequency differ by 0.00, 0.13 and 0.22 eV, and their root mean square by 5%.", "A check of the slopes at some points suggests that the interpolation makes the plasma frequency about 4% too low."]}, "run_times": {"this_property": ["r²SCAN single point with band energies (8 atoms, 288 k-points, bands at 92 k-points): 19 s on 4 vCPUs (AMD EPYC).", "r²SCAN single point with band energies, 15 runs (8 atoms, 288 k-points): from 10 s (bands at 214 k-points) to 37 s (bands at 2,102 k-points) on 16 vCPUs (AMD EPYC), summing to 5.2 min.", "BoltzTraP2, band interpolation and Boltzmann transport, 4 runs (8 atoms): from 7 s (5 bands, 92 irreducible k-points) to 13 s (6 bands, 1,352 irreducible k-points) on 4 vCPUs (AMD EPYC), summing to 38 s.", "BoltzTraP2, band interpolation and Boltzmann transport, 2 runs (8 atoms, 6 bands): 47 s (3,789 irreducible k-points) and 7.2 min (10,507 irreducible k-points) on 32 vCPUs (AMD EPYC).", "Together these used 5.7 vCPU-hours."]}}